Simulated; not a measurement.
{"material": "amorphous SiO₂/largely crystalline HfO₂ with an oxide layer of 75% Ba and 25% Ti", "family": "dipole layers between amorphous silica and largely crystalline hafnia", "design": {"dopant": "Ba", "codopant": "Ti", "share": 25}, "added_cations_1e14_per_cm2": {"Ba": 5.44, "Ti": 1.81}, "method": "Learned potentials made this structure. NEP89 quenched the two films, and PET-MAD relaxed them, and then, with every mass set to 25 u, melted the middle of the stack at 5000 K, held it at 3200 K for 4.5 ps, cooled it to 1400 K in 9 ps and then to 100 K, and relaxed it. r²SCAN at 500 eV (PAW, Γ point, dipole correction) then relaxed it for up to 12 steps, towards 0.12 eV/Å. Atoms tagged 0 stayed where the potentials put them, and those tagged 2 moved as one body. The undoped stacks' and crystalline oxides' values were calculated beforehand in the DFT code, with the same PAW files. A threshold shift is the vacuum step of a blank, which is the same stack with a layer of HfO₂, less this stack's.", "check_against_measurements": "This method missed its check: for six elements, differences between mean shifts were 0.32 V off, where 0.25 was allowed and predicting no change gives 0.44. That supports a large change's direction, and not its size. The other quantities are unchecked. No measured shift was compared for Ba. Measured with Ti alone, in other stacks: about +0.25 V for 1 nm of its oxide (Maeng et al., Applied Physics Letters 96, 082905, 2010).", "limits": "There is no silicon channel, gate metal or fixed charge, and the layer was put at the interface by hand. The potentials have no explicit long-range electrostatics. PET-MAD's energies favour large dipoles more than r²SCAN's do, so it probably exaggerates differences between layers. The slab's free faces can set its gap. The melt's height is fixed by an assumed volume for each oxide, which the added thickness mostly repeats.", "note": "This is one small glass. Its step scatters from glass to glass by 0.6 to 1.2 V, depending on the layer, so only the mean of many is a prediction. A state's shares are as the DFT code divides it among the atoms, and another division would give other shares.", "zero_of_the_shifts": "The blank only adds HfO₂ to HfO₂, which should shift nothing, yet its vacuum step lies 0.26 ± 0.05 V from that of the stack with no layer, for an unknown cause. So the zero of these shifts is unsure by about that much, and those from the blank were mostly more negative than the measured ones.", "threshold_shift_of_all_cells_V": {"mean": -1.033, "standard_error": 0.081, "cells": 127, "mean_from_the_stack_with_no_layer": -0.768}, "r2SCAN": {"vacuum_step_hafnia_less_silica_eV": -0.775, "slab_gap_eV": 3.205, "highest_filled_state_shares": {"Si": 0.0, "O": 0.95, "Hf": 0.03, "Ti": 0.0, "Ba": 0.01}, "lowest_empty_state_shares": {"Si": 0.0, "O": 0.2, "Hf": 0.04, "Ti": 0.75, "Ba": 0.0}, "threshold_shift_V": -0.753, "largest_force_left_eV_per_angstrom": 0.198, "dopants": {"Ba": {"effective_coordination_number": 5.91, "oxygen_bond_angstrom": 2.748, "share_of_its_oxygens_on_Si": 0.59, "share_of_its_oxygens_on_Hf": 0.48}, "Ti": {"effective_coordination_number": 4.7, "oxygen_bond_angstrom": 1.9, "share_of_its_oxygens_on_Si": 0.11, "share_of_its_oxygens_on_Hf": 0.78}}, "Si_O_Si_bridges": 43, "oxygens_on_one_Si": 10, "O_O_bonds": 0}, "structure_from_the_learned_potentials": {"cell_angstrom": [10.5, 10.5, 30.0], "elements": "Si O O O O O O O O O Si O Si O O Si Si Si O O O O Si O O O O O Si O O Si O O O Si Si O O O O O O O O Si O Si O O Si Si Si O Si Si Si Si O O Si O O Si O O O Si O O Si O O O Hf Hf Hf O O Hf Hf O O O O Hf O O O Hf O O Hf O O O Hf O O Hf Hf Hf O Hf O O O O Hf O Hf O O O Hf Hf O O O O Hf O Hf O Hf O O O O Hf O O O O O O O Hf O O O O Hf Hf Ti Ba Ba O O Ba Ba O O O O O Ti O Ba O O Ba", "tags": "101111111000101100001001001001001111110001001000101111111000110011000111211211111111222211121212121221211221222221112122212122121222112111211222111111111111111111", "positions_angstrom": [[6.479, 4.218, 11.778], [1.604, 3.578, 8.859], [9.083, 1.511, 9.952], [10.159, 3.733, 10.622], [5.666, 3.6, 13.034], [8.061, 9.622, 9.965], [7.18, 0.298, 12.234], [5.513, 4.562, 10.53], [5.552, 9.309, 10.79], [5.848, 6.997, 9.222], [1.526, 3.075, 7.326], [8.261, 9.441, 5.595], [9.104, 2.584, 11.165], [1.726, 1.472, 7.261], [9.495, 6.346, 12.622], [2.736, 7.686, 17.273], [8.939, 3.014, 6.241], [4.393, 4.19, 7.268], [9.164, 0.213, 7.718], [5.529, 4.785, 6.21], [3.921, 0.925, 10.69], [5.599, 0.946, 6.423], [9.341, 0.075, 6.1], [1.886, 7.612, 12.212], [7.541, 5.536, 7.779], [2.897, 3.779, 6.662], [3.621, 1.854, 13.196], [0.413, 10.182, 5.838], [8.28, 0.438, 9.038], [3.937, 7.751, 16.087], [4.138, 5.215, 8.501], [7.196, 8.347, 6.227], [1.76, 5.059, 11.108], [7.542, 8.168, 12.102], [0.552, 9.326, 10.682], [1.092, 9.152, 12.238], [1.578, 8.797, 9.537], [7.644, 3.285, 11.243], [1.435, 9.415, 8.078], [3.192, 10.084, 6.19], [8.231, 4.339, 5.538], [0.052, 9.177, 13.42], [5.116, 2.912, 7.964], [6.744, 0.899, 8.753], [8.286, 6.643, 10.076], [7.1, 5.345, 6.22], [7.702, 2.66, 7.265], [7.386, 6.855, 8.723], [3.046, 9.058, 10.155], [7.171, 6.848, 5.539], [1.246, 3.67, 10.403], [4.863, 5.834, 9.782], [2.874, 1.276, 11.878], [7.001, 5.683, 12.276], [4.341, 10.002, 10.013], [8.222, 6.713, 11.743], [7.103, 9.547, 11.3], [1.708, 10.411, 6.822], [7.702, 8.119, 7.756], [9.097, 1.572, 5.449], [4.29, 3.208, 13.874], [4.715, 2.707, 15.374], [4.488, 10.1, 8.419], [6.295, 1.896, 7.562], [1.516, 7.163, 9.58], [10.268, 0.496, 19.543], [5.653, 8.899, 6.245], [4.717, 10.113, 6.81], [10.487, 3.394, 6.752], [1.886, 2.458, 11.299], [2.217, 6.609, 10.939], [3.847, 6.517, 10.856], [4.705, 6.017, 24.551], [6.626, 7.983, 18.609], [3.014, 8.165, 20.47], [6.144, 9.52, 23.024], [4.134, 3.768, 17.124], [3.284, 4.448, 13.781], [3.633, 10.049, 20.289], [8.478, 0.577, 20.464], [0.233, 10.223, 17.67], [5.918, 2.657, 20.85], [6.258, 9.638, 20.931], [6.03, 6.065, 20.939], [2.264, 6.019, 24.499], [0.894, 2.52, 23.019], [9.956, 9.519, 24.55], [5.029, 0.77, 22.733], [9.284, 9.686, 16.221], [5.459, 6.837, 17.299], [5.056, 5.258, 16.1], [10.278, 7.77, 22.736], [7.578, 9.295, 17.231], [5.03, 7.768, 22.737], [2.139, 10.429, 12.428], [10.28, 4.27, 22.735], [10.232, 7.792, 20.14], [2.264, 2.52, 24.492], [7.471, 0.318, 18.809], [8.81, 4.268, 24.128], [6.147, 2.519, 23.029], [4.765, 4.491, 20.327], [9.956, 6.019, 24.55], [7.186, 7.734, 20.478], [6.896, 7.632, 16.145], [5.03, 4.268, 22.736], [2.305, 0.767, 22.537], [2.283, 3.183, 16.542], [0.895, 6.02, 23.024], [2.264, 9.523, 24.497], [3.557, 4.267, 24.125], [7.515, 2.522, 24.506], [7.558, 4.265, 22.544], [8.836, 9.1, 20.809], [1.823, 0.847, 20.258], [9.892, 4.077, 20.518], [7.557, 0.774, 22.544], [10.168, 4.315, 15.908], [7.556, 7.769, 22.543], [4.705, 9.518, 24.548], [3.558, 0.767, 24.122], [1.222, 9.325, 20.926], [6.144, 6.018, 23.026], [3.393, 6.087, 20.482], [3.559, 7.768, 24.126], [7.514, 9.522, 24.497], [3.424, 2.1, 20.436], [2.307, 4.271, 22.538], [1.616, 8.773, 16.794], [8.809, 7.768, 24.126], [9.958, 2.518, 24.548], [10.278, 0.768, 22.732], [8.759, 6.414, 20.204], [9.684, 8.542, 18.378], [4.705, 2.516, 24.551], [8.608, 2.681, 20.025], [5.532, 4.951, 18.531], [4.992, 1.082, 19.979], [7.515, 6.02, 24.499], [4.957, 2.053, 18.123], [0.706, 5.855, 20.841], [2.307, 7.769, 22.542], [0.894, 9.519, 23.023], [8.81, 0.769, 24.127], [1.964, 5.527, 19.241], [4.761, 6.575, 13.828], [3.964, 0.289, 16.174], [2.017, 0.515, 18.301], [3.154, 4.147, 18.99], [8.62, 0.545, 14.124], [0.588, 4.228, 13.491], [6.558, 0.097, 16.256], [10.217, 1.682, 16.979], [2.327, 6.079, 17.391], [0.724, 2.615, 20.939], [0.38, 4.32, 18.753], [0.553, 3.325, 17.053], [9.661, 2.236, 12.615], [7.515, 2.545, 17.513], [3.906, 7.94, 18.469], [1.591, 7.524, 19.209], [9.95, 7.409, 15.139]]}, "structure_after_r2SCAN": {"cell_angstrom": [10.5, 10.5, 30.0], "elements": "Si O O O O O O O O O Si O Si O O Si Si Si O O O O Si O O O O O Si O O Si O O O Si Si O O O O O O O O Si O Si O O Si Si Si O Si Si Si Si O O Si O O Si O O O Si O O Si O O O Hf Hf Hf O O Hf Hf O O O O Hf O O O Hf O O Hf O O O Hf O O Hf Hf Hf O Hf O O O O Hf O Hf O O O Hf Hf O O O O Hf O Hf O Hf O O O O Hf O O O O O O O Hf O O O O Hf Hf Ti Ba Ba O O Ba Ba O O O O O Ti O Ba O O Ba", "tags": "101111111000101100001001001001001111110001001000101111111000110011000111211211111111222211121212121221211221222221112122212122121222112111211222111111111111111111", "positions_angstrom": [[6.468, 4.269, 11.776], [1.604, 3.578, 8.859], [9.063, 1.532, 9.942], [10.107, 3.78, 10.556], [5.734, 3.559, 13.053], [8.063, 9.622, 9.964], [7.146, 0.35, 12.188], [5.458, 4.591, 10.564], [5.538, 9.334, 10.797], [5.848, 6.997, 9.222], [1.526, 3.075, 7.326], [8.261, 9.441, 5.595], [9.09, 2.625, 11.14], [1.726, 1.472, 7.261], [9.491, 6.456, 12.553], [1.797, 8.327, 16.878], [8.939, 3.014, 6.241], [4.393, 4.19, 7.268], [9.164, 0.213, 7.718], [5.529, 4.785, 6.21], [3.935, 0.982, 10.69], [5.599, 0.946, 6.423], [9.341, 0.075, 6.1], [1.899, 7.665, 12.172], [7.541, 5.536, 7.779], [2.897, 3.779, 6.662], [3.538, 2.056, 13.152], [0.413, 10.182, 5.838], [8.28, 0.438, 9.038], [3.026, 8.392, 15.752], [4.138, 5.215, 8.501], [7.196, 8.347, 6.227], [1.694, 5.101, 11.039], [7.487, 8.192, 12.098], [0.57, 9.43, 10.699], [1.107, 9.224, 12.253], [1.567, 8.856, 9.556], [7.612, 3.313, 11.225], [1.435, 9.415, 8.078], [3.192, 10.084, 6.19], [8.231, 4.339, 5.538], [0.099, 9.243, 13.432], [5.116, 2.912, 7.964], [6.744, 0.899, 8.753], [8.282, 6.662, 10.063], [7.1, 5.345, 6.22], [7.702, 2.66, 7.265], [7.386, 6.855, 8.723], [3.039, 9.115, 10.161], [7.171, 6.848, 5.539], [1.195, 3.696, 10.382], [4.841, 5.853, 9.775], [2.854, 1.35, 11.849], [6.989, 5.724, 12.268], [4.339, 10.047, 10.016], [8.189, 6.756, 11.713], [7.101, 9.576, 11.293], [1.708, 10.411, 6.822], [7.702, 8.119, 7.756], [9.097, 1.572, 5.449], [4.186, 3.503, 13.678], [4.316, 3.244, 15.284], [4.488, 10.1, 8.419], [6.295, 1.896, 7.562], [1.464, 7.23, 9.568], [9.291, 1.113, 19.174], [5.653, 8.899, 6.245], [4.717, 10.113, 6.81], [10.487, 3.394, 6.752], [1.816, 2.459, 11.243], [2.169, 6.636, 10.901], [3.797, 6.575, 10.781], [3.658, 6.647, 24.169], [5.639, 8.608, 18.225], [1.98, 8.779, 20.129], [5.097, 10.15, 22.642], [3.246, 4.287, 16.795], [3.332, 4.762, 13.259], [2.561, 10.673, 19.883], [7.508, 1.2, 20.082], [-0.732, 10.86, 17.294], [4.909, 3.287, 20.498], [5.179, 10.258, 20.539], [4.961, 6.702, 20.55], [1.217, 6.649, 24.118], [-0.153, 3.149, 22.637], [8.909, 10.149, 24.168], [3.982, 1.4, 22.351], [8.374, 10.281, 15.805], [4.477, 7.41, 16.987], [3.953, 5.874, 15.803], [9.231, 8.399, 22.354], [6.672, 9.814, 16.82], [3.984, 8.398, 22.355], [2.214, 10.474, 12.456], [9.233, 4.9, 22.353], [9.195, 8.424, 19.777], [1.217, 3.149, 24.11], [6.599, 0.869, 18.402], [7.763, 4.897, 23.746], [5.1, 3.149, 22.647], [3.713, 5.064, 19.961], [8.909, 6.648, 24.168], [6.142, 8.352, 20.103], [5.921, 8.103, 15.781], [3.983, 4.898, 22.354], [1.258, 1.396, 22.155], [1.454, 3.7, 16.019], [-0.152, 6.65, 22.642], [1.217, 10.152, 24.115], [2.511, 4.896, 23.743], [6.468, 3.152, 24.124], [6.511, 4.894, 22.162], [7.802, 9.721, 20.439], [0.81, 1.504, 19.882], [8.89, 4.709, 20.128], [6.51, 1.404, 22.162], [9.438, 4.834, 15.547], [6.51, 8.398, 22.161], [3.658, 10.148, 24.166], [2.511, 1.397, 23.74], [0.185, 9.959, 20.558], [5.097, 6.648, 22.644], [2.33, 6.669, 20.111], [2.512, 8.397, 23.744], [6.467, 10.152, 24.115], [2.418, 2.773, 20.102], [1.261, 4.9, 22.156], [0.735, 9.5, 16.522], [7.762, 8.398, 23.745], [8.911, 3.147, 24.166], [9.231, 1.398, 22.35], [7.72, 7.052, 19.806], [8.701, 9.164, 17.993], [3.658, 3.146, 24.169], [7.61, 3.3, 19.651], [4.59, 5.447, 18.191], [3.969, 1.67, 19.698], [6.468, 6.65, 24.117], [3.978, 2.551, 17.855], [-0.338, 6.466, 20.457], [1.26, 8.398, 22.16], [-0.152, 10.149, 22.641], [7.763, 1.398, 23.745], [0.935, 6.188, 18.834], [4.434, 7.159, 13.549], [3.041, 0.803, 15.805], [0.996, 1.31, 17.916], [2.14, 4.803, 18.516], [7.685, 1.591, 14.127], [0.516, 4.489, 13.454], [5.625, 0.599, 15.877], [9.241, 2.29, 16.574], [1.159, 6.806, 16.953], [-0.302, 3.245, 20.56], [-0.602, 4.93, 18.36], [-0.284, 3.851, 16.724], [9.624, 2.338, 12.606], [6.489, 3.126, 17.227], [2.899, 8.463, 18.144], [0.564, 8.146, 18.904], [9.321, 7.845, 14.954]]}, "run_times": ["melt and quench of 2 cells with the learned potential PET-MAD, 64 runs (162 atoms): 2,388 to 5,431 s each on 4 vCPUs (AMD EPYC, Intel Xeon).", "r²SCAN relaxation, 127 runs (162 atoms): 102 to 823 s each on 16 vCPUs (AMD EPYC, Intel Xeon).", "HSE06 single point, 4 runs (162 atoms): 502 to 1,070 s each on 16 vCPUs (AMD EPYC, Intel Xeon)."]}